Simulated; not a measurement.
{"formula": "Eu5(PO4)3Cl", "space_group": "P6_3/m", "property": "Bader charges", "method": {"name": "r²SCAN, with Bader's analysis of the density", "program": "our DFT code", "known_error": "In our tests on over 100 crystals, our DFT code's and VASP's mean charges of an element differed by 0.01 e in the median, and by about 0.3 e at most, in perchlorates, where our DFT code's match a calculation with all the electrons."}, "notes": ["A Bader charge is not an oxidation state: in a salt it's usually smaller, and in an alloy it also counts how the atoms share the space.", "Our own script averages the atoms' charges, and gives any maximum of the density on a bond between two like atoms of a non-metal or metalloid to those atoms.", "The remaining notes are on the crystal's structure and ground state.", "r²SCAN can make the volume of a compound of divalent Eu 5% too small.", "r²SCAN puts europium's filled 4f states too high, so the real gap may be much wider than r²SCAN's.", "r²SCAN can choose the wrong magnetic order, or give one to a crystal that really has none."], "structure": {"cell": {"a": 9.867, "c": 7.157}, "sites": [["Eu", "4f", "1/3", "2/3", 0.0021], ["Eu", "6h", 0.0085, 0.2548, 0.25], ["P", "6h", 0.4079, 0.3721, 0.25], ["O", "6h", 0.1436, 0.6646, 0.25], ["O", "6h", 0.5303, 0.1194, 0.25], ["O", "12i", 0.0921, 0.3586, 0.5754], ["Cl", "2b", 0, 0, 0]], "relaxed_in": "r²SCAN", "starting_structure": "a calculated one from the Materials Project"}, "values": {"mean_charges_e": {"Eu": 1.65, "P": 3.86, "O": -1.58, "Cl": -0.82}, "mean_basin_volumes_Å3": {"Eu": 18.2, "P": 2.8, "O": 14.7, "Cl": 25.5}}, "ground_state": {"method": "r²SCAN", "program": "our DFT code", "energy_above_hull_meV_per_atom": 0, "magnetic_order": "ferromagnetic"}, "run_times": {"this_property": ["Our DFT code, r²SCAN single point with Bader charges (42 atoms, 96 k-points, spin-polarised): 1.7 min on 16 vCPUs (AMD EPYC)."]}}